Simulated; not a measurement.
{"formula": "Ba2ZnWO6", "space_group": "Fm-3m", "property": "the electronic and static permittivities, Born charges and optical vibrations at Γ", "method": {"name": "the dielectric response, starting from the crystal as relaxed in HSEsol", "program": "our DFT code", "run_in": "HSEsol", "as_run": ["Our DFT code calculated the response to a field and the vibrations at Γ by perturbation theory in HSEsol, for the relaxed crystal."], "by_quantity": ["birefringence: HSEsol, of the electrons alone, at long wavelengths; in size", "refractive index: HSEsol, of the electrons alone, at long wavelengths"], "in_general": "Perturbation theory gives the electronic permittivity and, except in most magnets, the Born charges. Where it can't take the ground state's functional, another stands in. Harmonic vibrations give the ions' part. Against measurements, r²SCAN's electronic permittivity was typically 5% off (HSE06's 2%), at worst 31% high or 66% low, and the top frequency 3%. Across 120 crystals, r²SCAN's static permittivity was typically 4% off below 20, and 21% above. Our DFT code gives the electrons' response and force constants. A repeat uses VASP. Our own scripts take slopes where runs give only forces or Berry phases, impose symmetry and sum rules, find the modes, and apply Gonze and Lee's formulas."}, "notes": ["Our DFT code calculated the response to a field and the vibrations at Γ by perturbation theory in HSEsol, for the relaxed crystal."], "values": {"electronic_permittivity": 4.38, "static_permittivity": 30.4, "refractive_index": 2.092, "birefringence": 0, "lowest_optical_vibration_at_Γ_in_cm⁻¹": 121, "highest_vibration_at_Γ_without_the_longitudinal_shift_in_cm⁻¹": 856, "highest_vibration_at_Γ_with_the_longitudinal_shift_in_cm⁻¹": 856}, "structure": {"cell": {"a": 8.043}, "sites": [["Ba", "8c", 0.25, 0.25, 0.25], ["Zn", "4a", 0, 0, 0], ["W", "4b", 0.5, 0.5, 0.5], ["O", "24e", 0.2628, 0, 0]], "relaxed_in": "HSEsol", "starting_structure": "a calculated one from the Materials Project"}, "notes_on_the_results": {"notes": ["Electronic permittivity ε∞, with the ions held: 4.38. Well below the gap and above the vibrations, the mean gives a refractive index of 2.092.", "Born charges in e, as means over directions: Ba +2.81, Zn +3.17, W +7.14, O −2.66 (principal values −4.14, −1.91 and −1.91).", "Static permittivity, with the ions free and the cell held: 30.4. Of the 26.0 that the ions add to the mean, 14.0 comes from the vibration at 159 cm⁻¹ (kinetic energy 77% Zn and 21% O), 5.59 from that at 132 cm⁻¹ (56% Ba, 23% W and 15% O) and 5.19 from that at 306 cm⁻¹ (53% O and 42% W). The polar vibrations' mean frequency, weighted by what each adds and taken over inverse squares, is 167 cm⁻¹.", "Optical vibrations at Γ, without the longitudinal shift, in cm⁻¹: 121 (×3), 127 (×3), 132* (×3), 159* (×3), 258 (×3), 306* (×3), 439 (×3), 559 (×2), 597* (×3), 856. Those marked * are infrared-active. The lowest one's kinetic energy is 100% Ba, and the highest one's 100% O. With the field that a long polar wave brings, the polar vibrations reach 731 cm⁻¹ at most, so the highest frequency is still the 856 of one that isn't polar."]}, "run_times": {"this_calculation": ["Our DFT code, HSEsol DFPT Γ-point phonons with their ground state (10 atoms, 4×4×4 k-mesh): 2.4 min on 16 vCPUs (AMD EPYC).", "Our DFT code, HSEsol single point (10 atoms, 3×3×3 k-mesh): 10 s on 16 vCPUs (AMD EPYC).", "Our DFT code, HSEsol DFPT permittivity and Born charges with their ground state (10 atoms, 3×3×3 k-mesh, 4×4×4 k-mesh for the field's response in a reduced basis, 3×3×3 k-mesh for the exact exchange in that response): 3.3 min on 16 vCPUs (AMD EPYC).", "Together these used 94 vCPU-minutes."]}}